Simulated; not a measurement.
{"formula": "In2Se2S", "space_group": "C2/m", "property": "Seebeck coefficient against doping and temperature", "of": {"carriers": "holes"}, "method": {"name": "Boltzmann equation at a constant relaxation time, on HSE06's bands with spin–orbit coupling, as our own script fitted them to its levels and r²SCAN's", "program": "The DFT code and BoltzTraP2 26.3.1", "known_error": "In our only tests with gaps over 1 eV in r²SCAN, on three oxides and TiCoSb, whose gaps reach 2.2 eV, it fell short of all 14 measured coefficients, typically by a third. Our checks add no k-points between the lines that a note describes, so a value can occasionally be off by several times what they show, above all where many bands cross near an edge, as in a supercell."}, "notes": ["Each mass is that of one parabolic band with as many holes and the same conductivity or Seebeck coefficient.", "The values without an axis are for grains of all orientations side by side. In so low a symmetry the axes are the conductivity's principal ones, which are found anew at each doping and temperature.", "While one sign of carrier conducts, the coefficient depends on how the relaxation time changes with energy, and not on its length. The second set of values has scattering in proportion to the density of states, which in doped crystals missed measurements by more, nearly always falling short, and sometimes had the wrong sign.", "The highest power factor is sought among the dopings of 10¹⁷ to 10²¹ per cm³ that give the coefficient the carriers' own sign, and leave the Fermi level within 0.5 eV of the gap.", "Doping only moves the Fermi level in the static crystal's bands, which is crude at 10²¹ per cm³. Phonon drag and polarons are left out, and whether the crystal can be so doped or so heated isn't calculated.", "The remaining notes are on the crystal's structure and ground state.", "The gap in r²SCAN+rVV10 is typically 20 to 30% too narrow, by our tests."], "caution": "The crystal's structure or ground state is in some doubt; see the notes after the results.", "values": {"net_doping_per_cm3": [1e+18, 1e+19, 1e+20, 1e+21], "seebeck_coefficient_microvolt_per_K": {"300 K": [656, 458, 262, 83], "600 K": [722, 524, 326, 132], "900 K": [760, 562, 364, 169]}, "seebeck_coefficient_with_scattering_by_density_of_states_microvolt_per_K": {"300 K": [606, 408, 218, 72], "600 K": [691, 493, 296, 109], "900 K": [731, 532, 334, 139]}, "seebeck_coefficient_by_axis_microvolt_per_K": {"best conducting": {"300 K": [657, 459, 264, 82], "600 K": [721, 522, 324, 129], "900 K": [757, 559, 360, 165]}, "second": {"300 K": [658, 460, 265, 84], "600 K": [725, 526, 329, 135], "900 K": [765, 567, 368, 175]}, "third": {"300 K": [646, 448, 254, 84], "600 K": [722, 524, 326, 136], "900 K": [763, 565, 367, 173]}}, "conductivity_over_relaxation_time_1e18_per_ohm_m_s": {"300 K": [0.033, 0.33, 3.2, 27], "600 K": [0.026, 0.26, 2.6, 22], "900 K": [0.021, 0.21, 2.1, 18]}, "conductivity_over_relaxation_time_by_axis_1e18_per_ohm_m_s": {"best conducting": {"300 K": [0.054, 0.54, 5.3, 44], "600 K": [0.042, 0.42, 4.2, 36], "900 K": [0.034, 0.34, 3.3, 29]}, "second": {"300 K": [0.031, 0.31, 3.0, 25], "600 K": [0.025, 0.24, 2.4, 21], "900 K": [0.02, 0.2, 2.0, 18]}, "third": {"300 K": [0.015, 0.15, 1.4, 11], "600 K": [0.011, 0.11, 1.1, 9.3], "900 K": [0.009, 0.09, 0.88, 7.9]}}, "fermi_level_below_the_valence_band_top_eV": {"300 K": [-0.13, -0.07, -0.01, 0.08], "600 K": [-0.33, -0.21, -0.09, 0.06], "900 K": [-0.54, -0.36, -0.18, 0.02]}, "conductivity_mass_in_electron_masses": {"300 K": [0.85, 0.85, 0.87, 1.1], "600 K": [1.1, 1.1, 1.1, 1.3], "900 K": [1.4, 1.4, 1.4, 1.5]}, "seebeck_mass_in_electron_masses": {"300 K": [3.5, 3.5, 3.5, 2.9], "600 K": [2.9, 2.9, 2.9, 2.6], "900 K": [2.6, 2.6, 2.6, 2.4]}, "highest_power_factor_over_relaxation_time_1e10_W_per_m_K2_s": {"300 K": 28, "600 K": 43, "900 K": 53}, "doping_at_that_power_factor_per_cm3": {"300 K": 3e+20, "600 K": 5e+20, "900 K": 8e+20}, "seebeck_coefficient_at_that_power_factor_microvolt_per_K": {"300 K": 167, "600 K": 182, "900 K": 185}, "gap_of_these_bands_eV": 1.98}, "structure": {"cell": {"a": 20.118, "b": 3.967, "c": 6.797, "beta": 88.14}, "sites": [["In", "4i", 0.1189, 0, 0.4444], ["In", "4i", 0.3357, 0, -0.0011], ["Se", "4i", 0.1009, 0, 0.8141], ["Se", "4i", 0.4396, 0, 0.7226], ["S", "4i", 0.2209, 0, 0.2099]], "relaxed_in": "r²SCAN+rVV10", "starting_structure": "a calculated one from the Alexandria database"}, "ground_state": {"method": "r²SCAN+rVV10", "program": "dft", "energy_above_hull_meV_per_atom": 45, "magnetic_order": "none"}, "notes_on_the_results": {"notes": ["The bands are r²SCAN's, corrected by a fit to HSE06's own levels at 51 k-points. Near the edges the fit misses a point that is left out of it by about 9 meV, on average.", "The bands have a gap of 1.98 eV, against a gap of 1.59 eV in r²SCAN with spin–orbit coupling.", "Within 0.3 eV of their top, the valence bands have maxima at a point near k = (0.52, 0.19, −0.17) (4 valleys), at the zone-boundary point k = (1, 0, 0) (one valley), at Γ (one valley, 0.14 eV lower), at Γ (one valley, 0.20 eV lower) and further off at other points. Here k is in the reciprocal axes of the conventional cell. Valleys with a barrier of under 15 meV between them count as one. Where two bands cross, the interpolation can make the crossing look like a valley.", "The sums count the calculated bands' states within 1.2 eV of the band edges, with BoltzTraP2's limit on the Fermi function's argument (fd._FD_XMAX) set to 60. For the second set, our script finds the mean squared velocity at each energy in bins of 0.005 meV, on up to eight randomly shifted k-meshes.", "BoltzTraP2 interpolated the bands from 2,637 k-points that symmetry leaves distinct, and misses further points near the edges by about 1 meV. The crystal's lattice planes lie up to 10.1 Å apart, so each k-point near a band edge was put on a line of 16 across the zone, at right angles to those planes. As a check, the sums were repeated with lines of half as many, and with a Fourier series that is smoother from one line to the next, each time with other random shifts. That changes the given tables of Seebeck coefficients and conductivities by 1% or less, with a coefficient's size taken as at least 86 μV/K and at most 500.", "The remaining notes are on the crystal's structure and ground state.", "The crystal's relaxation moved far from the starting structure."]}, "run_times": {"this_property": ["r²SCAN single point, 2 runs (10 atoms): 8 s (36 k-points) and 16 s (144 k-points) on 4 vCPUs (AMD EPYC).", "r²SCAN single point with band energies (10 atoms, 36 k-points, bands at 99 k-points): 9 s on 16 vCPUs (AMD EPYC).", "r²SCAN single point with band energies, 2 runs (10 atoms, 36 k-points): 8 s (bands at 15 k-points) and 17 s (bands at 59 k-points) on 4 vCPUs (AMD EPYC).", "r²SCAN+SOC single point with band energies, 11 runs (10 atoms, 36 k-points): from 12 s (bands at 18 k-points) to 32 s (bands at 80 k-points) on 16 vCPUs (AMD EPYC), summing to 4.1 min.", "Gaussian-process model of a hybrid's correction to the bands, 4 runs: 3 to 4 s each on 4 vCPUs (AMD EPYC), summing to 13 s.", "HSE06+SOC single point with band energies, 4 runs (10 atoms, 25 k-points, light settings): from 1.7 min (bands at 12 k-points) to 2.1 min (bands at 9 k-points) on 16 vCPUs (AMD EPYC), summing to 7.6 min.", "r²SCAN+SOC single point with band energies, 18 runs (10 atoms, 36 k-points): from 42 s (bands at 116 k-points) to 94 s (bands at 117 k-points) on 16 vCPUs (Intel Xeon), summing to 21 min.", "BoltzTraP2, band interpolation and Boltzmann transport (10 atoms, 11 bands, 2,637 irreducible k-points): 2.1 min on 16 vCPUs (AMD EPYC).", "BoltzTraP2, band interpolation and Boltzmann transport, 2 runs (10 atoms, 11 bands): 95 s (1,444 irreducible k-points) and 2.1 min (2,637 irreducible k-points) on 4 vCPUs (AMD EPYC).", "BoltzTraP2, band interpolation and search for valleys (10 atoms, 11 bands, 539 irreducible k-points): 22 s on 4 vCPUs (AMD EPYC).", "Together these used 9.6 vCPU-hours."]}}